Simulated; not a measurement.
{"formula": "LaPt2Ge2", "space_group": "P2_1/c", "property": "surface energy and work function", "of": {"face": "(0 0 1)", "termination": "Pt, with LaPtGe at 0.14 Å beneath it as cut"}, "method": {"name": "r²SCAN on a slab", "program": "dft", "known_error": "In our r²SCAN tests, work functions were 0.2 eV too low on average and up to 0.7 (37 faces of 16 crystals), and five elements' mean surface energies within 21% of measurement; compounds' are untested."}, "notes": ["The surface stress is rough: in our test on one face of a metal, it went from 0.8 to 1.9 N/m with the mesh and the thickness.", "The cut breaks 13.7 La–Ge (3.28 to 3.61 Å), 13.7 La–Pt (3.24 to 3.38 Å), 9.1 Pt–Ge (2.52 to 2.53 Å) and 4.6 Pt–Pt (2.96 Å) bonds per nm², for the two new faces together.", "The slab is bare and stoichiometric. A learned potential (PET-OMat) chose its cut and starting positions, from which r²SCAN relaxed it. A reconstruction may have been missed, and no other thickness was tried.", "The values leave out spin–orbit coupling."], "structure": {"cell": {"a": 9.844, "b": 4.462, "c": 8.889, "beta": 90.95}, "sites": [["La", "4e", 0.2437, 0.2445, 0.1281], ["Pt", "4e", 0.1223, 0.7432, 0.3773], ["Pt", "4e", 0.4998, 0.6828, 0.1406], ["Ge", "4e", 0.0001, 0.7418, 0.1254], ["Ge", "4e", 0.3788, 0.6983, 0.3897]], "relaxed_in": "r²SCAN", "starting_structure": "a calculated one from the Materials Project", "slab": {"atoms": 40, "thickness_A": 17.8, "surface_cell": {"a": 4.46, "b": 9.84, "gamma": 90.0}}}, "values": {"surface_energy_J_per_m2": 1.16, "work_function_eV": 4.07, "tensile_surface_stress_averaged_over_directions_N_per_m": 2.4, "outer_atoms_move_out_from_slab_middle_A": {"Pt": -0.46}}, "ground_state": {"method": "r²SCAN", "program": "dft", "energy_above_hull_meV_per_atom": 0, "magnetic_order": "none"}, "notes_on_the_results": {"notes": ["Another cut of this face gives 1.15 J/m²."]}, "run_times": {"this_property": ["The learned potential PET-OMat, first guess at the structure, which DFT may not use (20 atoms): 13 s on 4 vCPUs (AMD EPYC).", "The learned potential PET-OMat, screening and relaxations of candidate slabs, 3 runs (at most 112 atoms): from 59 s (1 face) to 4.8 min (15 faces) on 16 vCPUs, summing to 6.8 min.", "r²SCAN relaxation in a fixed cell, 5 runs (40 atoms, cell with vacuum): from 86 s (36 k-points, 6 steps) to 2.2 min (36 k-points, 7 steps) on 16 vCPUs (AMD EPYC), summing to 8.6 min.", "r²SCAN single point, 8 runs: from 57 s (20 atoms, 650 k-points) to 2.6 min (40 atoms, 65 k-points, cell with vacuum) on 16 vCPUs, summing to 14 min.", "Together these used 7.8 vCPU-hours.", "These runs were for 5 cuts of its faces together."]}}